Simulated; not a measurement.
{"formula": "KTlAg2Br6", "space_group": "R3", "property": "effective masses", "method": {"name": "r²SCAN+rVV10 without spin–orbit coupling or phonons, as the bare bands' conductivity masses, averaged over each edge's carriers at 300 K", "program": "The DFT code and BoltzTraP2 26.3.1"}, "notes": ["A carrier's mass is the harmonic mean over directions.", "The distance to the next band is the least at one k-point, among the states within 0.1 eV of the edge.", "Coordinates of k are in the reciprocal axes of the conventional cell.", "The remaining notes are on the crystal's structure and ground state.", "r²SCAN+rVV10 puts Cu's and Ag's filled d levels too high, so such a compound's gap is typically 1 to 2 eV too narrow, and can close."], "caution": "Some of these results are doubtful; see the notes after them.", "structure": {"cell": {"a": 7.211, "c": 20.05}, "sites": [["K", "3a", 0, 0, 0], ["Tl", "3a", 0, 0, 0.4832], ["Ag", "3a", 0, 0, 0.2972], ["Ag", "3a", 0, 0, 0.815], ["Br", "9b", 0, 0.341, 0.8888], ["Br", "9b", 0.0081, 0.6045, 0.0617]], "relaxed_in": "r²SCAN+rVV10", "starting_structure": "a calculated one from the Alexandria database"}, "values": {"electron_mass_mₑ": 0.53, "electron_masses_by_direction_mₑ": {"in the ab plane": 0.45, "along c": 0.82}, "electron_density_of_states_mass_mₑ": 0.49, "effective_density_of_conduction_states_at_300_K_per_cm3": 8.7e+18, "conduction_bottom_at": "Γ", "distance_to_the_next_conduction_band_eV": 2.46, "hole_mass_mₑ": 1.6, "hole_masses_by_direction_mₑ": {"in the ab plane": 1.9, "along c": 1.2}, "hole_density_of_states_mass_mₑ": 4.7, "effective_density_of_valence_states_at_300_K_per_cm3": 2.6e+20, "valence_top_at": "near k = (0, 0, 0.21)", "distance_to_the_next_valence_band_eV": 0.0}, "ground_state": {"method": "r²SCAN+rVV10", "program": "dft", "energy_above_hull_meV_per_atom": 39, "magnetic_order": "none"}, "notes_on_the_results": {"notes": ["The gap of these bands, 0.53 eV, is well under HSE06's with spin–orbit coupling, 1.26, so their edges may be other states than the real ones, or have other shapes."], "on_the_method": {"known_error": "These bands' gap is far from HSE06's, which our tests don't cover, and a light band's mass can then be off by a factor of two or more."}}, "run_times": {"this_property": ["r²SCAN+rVV10 single point with band energies, 6 runs (10 atoms, 98 k-points): from 9 s (bands at 36 k-points) to 35 s (bands at 266 k-points) on 16 vCPUs (Intel Xeon), summing to 2.4 min.", "r²SCAN+rVV10 single point with band energies (10 atoms, 98 k-points, bands at 1 k-point): 14 s on 4 vCPUs (Intel Xeon).", "BoltzTraP2, band interpolation and Boltzmann transport (10 atoms, 3 bands, 561 irreducible k-points): 14 s on 4 vCPUs (AMD EPYC).", "Together these used 40 vCPU-minutes."]}}